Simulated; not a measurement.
{"formula": "La6PS5", "space_group": "C2/m", "property": "surface energy and work function", "of": {"face": "(1 0 -1)", "termination": "La6PS5, with La6PS5 at 2.95 Å beneath it as cut"}, "method": {"name": "r²SCAN+rVV10 on a slab", "program": "dft", "known_error": "In our r²SCAN tests, work functions were 0.2 eV too low on average and up to 0.7 (37 faces of 16 crystals), and five elements' mean surface energies within 21% of measurement; compounds' are untested."}, "notes": ["The surface stress is rough: in our test on one face of a metal, it went from 0.8 to 1.9 N/m with the mesh and the thickness.", "The cut breaks 9.6 La–S (2.95 to 2.97 Å) and 1.9 La–P (2.92 Å) bonds per nm², for the two new faces together.", "The slab is bare and stoichiometric. A learned potential (PET-OMat) chose its cut and starting positions, from which r²SCAN+rVV10 relaxed it. A reconstruction may have been missed, and no other thickness was tried."], "structure": {"cell": {"a": 7.223, "b": 12.511, "c": 7.223, "beta": 109.47}, "sites": [["La", "4i", 0.2483, 0, 0.7524], ["La", "8j", 0.248, 0.1651, 0.2479], ["P", "2a", 0, 0, 0], ["S", "2d", 0, 0.5, 0.5], ["S", "4g", 0, 0.3331, 0], ["S", "4h", 0, 0.1668, 0.5]], "relaxed_in": "r²SCAN+rVV10", "starting_structure": "a calculated one from the Alexandria database", "slab": {"atoms": 48, "thickness_A": 11.8, "surface_cell": {"a": 8.34, "b": 12.51, "gamma": 90.0}}}, "values": {"surface_energy_J_per_m2": 0.84, "work_function_eV": 2.16, "tensile_surface_stress_averaged_over_directions_N_per_m": 1.2, "outer_atoms_move_out_from_slab_middle_A": {"La": -0.14, "P": 0.06, "S": 0.08}}, "ground_state": {"method": "r²SCAN+rVV10", "program": "dft", "energy_above_hull_meV_per_atom": 0, "magnetic_order": "none"}, "run_times": {"this_property": ["The learned potential PET-OMat, first guess at the structure, which DFT may not use (12 atoms): 13 s on 4 vCPUs (AMD EPYC).", "The learned potential PET-OMat, screening and relaxations of candidate slabs, 3 runs (at most 112 atoms): from 27 s (1 face) to 4.0 min (17 faces) on 16 vCPUs, summing to 4.9 min.", "r²SCAN+rVV10 relaxation in a fixed cell, 3 runs (cell with vacuum): from 37 s (24 atoms, 25 k-points, 6 steps) to 2.0 min (48 atoms, 16 k-points, 5 steps) on 16 vCPUs (Intel Xeon), summing to 3.4 min.", "r²SCAN+rVV10 single point, 6 runs: from 53 s (12 atoms, 704 k-points) to 96 s (12 atoms, 770 k-points) on 16 vCPUs (Intel Xeon), summing to 7.4 min.", "Together these used 4.2 vCPU-hours.", "These runs were for 3 cuts of its faces together."]}}